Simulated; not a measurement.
{"material": "amorphous SiO₂/largely crystalline HfO₂ with an oxide layer of 50% B and 50% Sc, at 10.9×10¹⁴ cations/cm²", "family": "thinner and thicker dipole layers between amorphous silica and largely crystalline hafnia", "design": {"dopant": "Sc", "codopant": "B", "share": 50, "cations": 12}, "added_cations_1e14_per_cm2": {"B": 5.44, "Sc": 5.44}, "method": "Learned potentials made this structure. NEP89 quenched the two films, and PET-MAD relaxed them, and then, with every mass set to 25 u, melted the middle of the stack at 5000 K, held it at 3200 K for 4.5 ps, cooled it to 1400 K in 9 ps and then to 100 K, and relaxed it. r²SCAN at 500 eV (PAW, Γ point, dipole correction) then relaxed it for up to 12 steps, towards 0.12 eV/Å. Atoms tagged 0 stayed where the potentials put them, and those tagged 2 moved as one body. The undoped stacks' and crystalline oxides' values were calculated beforehand in the DFT code, with the same PAW files. A threshold shift is the vacuum step of a blank, which is the same stack with a layer of HfO₂, less this stack's. The blank's layer has as many cations as this one. What HSE06 adds to the blank is taken from a blank with eight. No cell was tested for whether bonds still join the silica to the hafnia.", "check_against_measurements": "At this dose the method failed its check. With La, Al and Y, mean shifts from the blank were 0.37 V off, where predicting no shift gives 0.29, though the three came out in the measured order. From the stack with no layer, which wasn't the check's zero, they were 0.20 V off. The measured values were interpolated or scaled from other doses, and the other elements and quantities are unchecked at this one. No measured shift was compared for B. Measured with Sc alone, in other stacks: −0.05 V for a whole film of its oxide, with fixed charge taken out (Adachi et al., ECS Transactions 11(4), 157, 2007).", "limits": "There is no silicon channel, gate metal or fixed charge, and the layer was put at the interface by hand. The potentials have no explicit long-range electrostatics. PET-MAD's energies favour large dipoles more than r²SCAN's do, so it probably exaggerates differences between layers. The slab's free faces can set its gap. The melt's height is fixed by an assumed volume for each oxide, which the added thickness mostly repeats.", "note": "This is one small glass. Its step scatters from glass to glass by 0.6 to 1.2 V, depending on the layer, so only the mean of many is a prediction. A state's shares are as the DFT code divides it among the atoms, and another division would give other shares.", "zero_of_the_shifts": "The blank only adds HfO₂ to HfO₂, which should shift nothing, yet its vacuum step lies 0.41 ± 0.05 V from that of the stack with no layer, for an unknown cause. So the zero of these shifts is unsure by about that much, and those from the blank were mostly more negative than the measured ones. This layer's mean shift is negative from the blank and positive from the stack with no layer, so the calculation doesn't show which way it moves a threshold.", "threshold_shift_of_all_cells_V": {"mean": -0.246, "standard_error": 0.081, "cells": 127, "mean_from_the_stack_with_no_layer": 0.161}, "r2SCAN": {"vacuum_step_hafnia_less_silica_eV": -2.041, "slab_gap_eV": 4.148, "highest_filled_state_shares": {"O": 0.94, "Si": 0.02, "Hf": 0.0, "Sc": 0.03, "B": 0.01}, "lowest_empty_state_shares": {"O": 0.38, "Si": 0.0, "Hf": 0.51, "Sc": 0.1, "B": 0.01}, "threshold_shift_V": 0.571, "largest_force_left_eV_per_angstrom": 0.078, "dopants": {"B": {"effective_coordination_number": 2.94, "oxygen_bond_angstrom": 1.372, "share_of_its_oxygens_on_Si": 0.24, "share_of_its_oxygens_on_Hf": 0.35}, "Sc": {"effective_coordination_number": 4.39, "oxygen_bond_angstrom": 2.03, "share_of_its_oxygens_on_Si": 0.29, "share_of_its_oxygens_on_Hf": 0.46}}, "Si_O_Si_bridges": 43, "oxygens_on_one_Si": 10, "O_O_bonds": 0}, "structure_from_the_learned_potentials": {"cell_angstrom": [10.5, 10.5, 30.0], "elements": "O O O O O Si Si O Si Si Si O Si Si O O O Si O Si Si O O Si Si Si O O O O O Si O O O O O O O O Si O O O Si O O O O O O O O Si O O O Si Si O Si Si Si O Si O Si O O O O O Hf O O O Hf O Hf O O O O O O O Hf O O O Hf Hf O O O O Hf O O O O O O Hf Hf O Hf O Hf O O Hf O O Hf Hf O O Hf O Hf O Hf O Hf O Hf O O Hf O Hf O O Hf O O O O O O O Hf Hf O O Sc O Sc O O O O B O O O O O O Sc B Sc Sc O B O O Sc B O B B O", "tags": "101011000000111100101101001100010011001110100001010111001011010010110110211222221212112212212221212111111112222111222112211211122212121221211211111111111111111111111111111111", "positions_angstrom": [[9.965, 7.343, 10.764], [6.463, 9.793, 5.376], [8.396, 6.024, 12.355], [7.145, 3.904, 5.757], [6.158, 4.809, 12.6], [9.226, 0.78, 9.076], [5.062, 9.721, 6.214], [4.737, 3.018, 6.3], [2.286, 0.317, 6.294], [1.471, 7.931, 7.563], [6.609, 5.971, 8.649], [3.157, 4.156, 8.03], [1.981, 5.079, 12.064], [9.656, 5.872, 11.362], [1.238, 8.195, 9.144], [2.505, 3.636, 12.576], [5.326, 6.929, 8.275], [5.747, 4.28, 6.492], [2.543, 6.273, 12.975], [3.699, 2.698, 7.49], [0.154, 8.726, 10.223], [4.356, 2.598, 11.376], [3.79, 0.089, 5.658], [6.108, 3.548, 13.692], [8.681, 3.822, 6.325], [6.807, 9.943, 8.643], [9.579, 9.808, 9.652], [3.278, 8.606, 12.261], [4.597, 8.189, 6.104], [6.177, 4.528, 8.043], [0.676, 4.201, 8.669], [3.71, 1.801, 10.116], [8.748, 3.639, 7.945], [8.982, 10.395, 5.437], [0.37, 5.22, 12.226], [6.752, 5.878, 10.241], [1.889, 9.407, 7.005], [8.011, 6.479, 7.928], [9.728, 2.138, 9.856], [7.598, 0.834, 8.996], [2.14, 4.066, 9.297], [4.516, 2.015, 8.709], [9.131, 3.868, 15.752], [9.978, 0.842, 7.653], [9.97, 1.032, 6.037], [5.452, 10.163, 7.753], [8.366, 7.775, 5.614], [2.268, 2.549, 9.898], [2.732, 6.909, 7.31], [0.829, 9.601, 11.377], [0.962, 0.732, 5.43], [7.844, 9.795, 12.402], [3.583, 0.235, 10.516], [2.684, 7.784, 13.525], [9.45, 2.54, 5.678], [2.49, 1.681, 7.167], [6.288, 7.57, 12.138], [7.912, 9.303, 5.955], [6.566, 9.134, 11.698], [6.546, 9.173, 10.047], [9.066, 6.73, 6.669], [6.838, 6.064, 11.852], [4.341, 6.862, 6.965], [4.889, 5.607, 6.06], [3.772, 10.145, 12.045], [9.337, 5.275, 5.987], [9.737, 3.649, 9.204], [0.221, 2.46, 16.842], [0.046, 7.358, 6.999], [2.377, 5.168, 10.473], [9.258, 4.746, 10.275], [7.828, 9.237, 7.589], [9.577, 9.414, 23.084], [1.562, 5.87, 20.667], [1.569, 2.537, 20.406], [0.19, 0.664, 22.804], [6.908, 7.664, 24.175], [5.757, 2.414, 24.614], [4.318, 2.412, 23.095], [2.949, 9.406, 24.557], [1.5, 9.385, 20.743], [0.505, 5.914, 24.62], [1.567, 4.347, 18.554], [5.758, 5.917, 24.614], [4.029, 2.411, 20.979], [0.98, 0.567, 18.977], [6.909, 4.165, 24.18], [2.948, 5.909, 24.568], [6.378, 7.844, 19.435], [0.19, 4.162, 22.808], [9.574, 2.414, 23.087], [2.64, 7.692, 20.474], [2.912, 0.662, 22.609], [5.437, 4.162, 22.798], [2.948, 2.405, 24.573], [6.731, 0.085, 19.175], [9.576, 5.914, 23.083], [9.36, 2.438, 20.982], [0.505, 2.412, 24.624], [6.746, 2.426, 20.604], [6.362, 2.092, 17.437], [4.003, 0.768, 18.973], [8.853, 1.553, 18.739], [5.31, 2.399, 19.151], [0.087, 5.935, 19.273], [9.895, 9.989, 14.193], [10.491, 9.258, 19.128], [5.439, 7.66, 22.789], [4.32, 5.91, 23.094], [2.915, 7.65, 22.608], [8.196, 2.418, 24.552], [7.982, 7.502, 20.523], [6.656, 7.78, 15.676], [4.093, 5.936, 20.935], [1.657, 7.66, 24.194], [1.655, 4.159, 24.2], [8.165, 4.164, 22.595], [5.563, 6.258, 17.177], [5.411, 5.936, 19.322], [8.165, 0.668, 22.595], [6.906, 0.665, 24.178], [9.335, 5.86, 20.977], [2.586, 0.668, 20.444], [8.196, 9.415, 24.545], [2.798, 4.159, 20.472], [7.83, 5.977, 16.669], [8.066, 0.881, 20.505], [2.912, 4.152, 22.616], [0.506, 9.412, 24.621], [4.322, 9.41, 23.086], [7.085, 2.267, 13.462], [1.657, 0.66, 24.196], [9.246, 7.44, 19.018], [0.193, 7.665, 22.8], [8.009, 4.125, 20.442], [5.757, 9.414, 24.608], [8.197, 5.918, 24.547], [4.057, 9.368, 20.879], [8.167, 7.662, 22.592], [9.07, 9.47, 20.757], [9.454, 4.214, 19.003], [5.435, 0.664, 22.793], [0.178, 2.491, 18.858], [7.792, 0.479, 17.316], [6.301, 4.192, 15.152], [8.714, 1.572, 15.83], [7.822, 0.5, 13.962], [6.831, 10.128, 15.618], [0.998, 0.009, 12.981], [4.531, 3.108, 13.65], [2.768, 5.55, 16.795], [3.488, 7.814, 14.891], [5.137, 9.083, 16.97], [3.782, 3.077, 12.538], [2.872, 0.557, 13.033], [0.41, 5.72, 17.105], [6.835, 5.797, 20.79], [9.789, 7.603, 14.815], [6.711, 4.311, 18.794], [4.227, 4.125, 19.038], [7.219, 3.862, 16.759], [1.663, 5.147, 17.377], [3.814, 7.227, 16.714], [5.055, 9.381, 19.045], [1.242, 8.608, 13.873], [10.375, 8.698, 14.353], [3.882, 7.531, 18.836], [9.23, 9.687, 17.652], [9.54, 5.892, 15.685], [6.683, 6.682, 16.501], [1.248, 7.696, 18.862], [9.602, 2.622, 16.105], [6.142, 9.004, 16.056], [5.365, 10.073, 12.308]]}, "structure_after_r2SCAN": {"cell_angstrom": [10.5, 10.5, 30.0], "elements": "O O O O O Si Si O Si Si Si O Si Si O O O Si O Si Si O O Si Si Si O O O O O Si O O O O O O O O Si O O O Si O O O O O O O O Si O O O Si Si O Si Si Si O Si O Si O O O O O Hf O O O Hf O Hf O O O O O O O Hf O O O Hf Hf O O O O Hf O O O O O O Hf Hf O Hf O Hf O O Hf O O Hf Hf O O Hf O Hf O Hf O Hf O Hf O O Hf O Hf O O Hf O O O O O O O Hf Hf O O Sc O Sc O O O O B O O O O O O Sc B Sc Sc O B O O Sc B O B B O", "tags": "101011000000111100101101001100010011001110100001010111001011010010110110211222221212112212212221212111111112222111222112211211122212121221211211111111111111111111111111111111", "positions_angstrom": [[10.086, 7.395, 10.867], [6.463, 9.793, 5.376], [8.472, 6.031, 12.367], [7.145, 3.904, 5.757], [6.214, 4.847, 12.556], [9.238, 0.782, 9.083], [5.062, 9.721, 6.214], [4.737, 3.018, 6.3], [2.286, 0.317, 6.294], [1.471, 7.931, 7.563], [6.609, 5.971, 8.649], [3.157, 4.156, 8.03], [2.063, 5.14, 12.065], [9.749, 5.903, 11.395], [1.255, 8.189, 9.14], [2.641, 3.74, 12.633], [5.326, 6.929, 8.275], [5.747, 4.28, 6.492], [2.619, 6.382, 12.912], [3.699, 2.698, 7.49], [0.232, 8.772, 10.244], [4.428, 2.695, 11.36], [3.79, 0.089, 5.658], [6.265, 3.564, 13.609], [8.681, 3.822, 6.325], [6.807, 9.943, 8.643], [9.623, 9.824, 9.681], [3.47, 8.659, 12.128], [4.597, 8.189, 6.104], [6.177, 4.528, 8.043], [0.676, 4.201, 8.669], [3.767, 1.863, 10.135], [8.748, 3.639, 7.945], [8.982, 10.395, 5.437], [0.448, 5.24, 12.291], [6.812, 5.912, 10.232], [1.889, 9.407, 7.005], [8.011, 6.479, 7.928], [9.72, 2.155, 9.862], [7.608, 0.826, 9.012], [2.141, 4.072, 9.297], [4.516, 2.015, 8.709], [9.576, 3.944, 15.405], [9.978, 0.842, 7.653], [9.97, 1.032, 6.037], [5.452, 10.163, 7.753], [8.366, 7.775, 5.614], [2.294, 2.57, 9.944], [2.732, 6.909, 7.31], [0.996, 9.696, 11.304], [0.962, 0.732, 5.43], [8.033, 9.797, 12.258], [3.736, 0.296, 10.511], [2.878, 7.892, 13.417], [9.45, 2.54, 5.678], [2.49, 1.681, 7.167], [6.407, 7.604, 12.152], [7.912, 9.303, 5.955], [6.699, 9.141, 11.662], [6.571, 9.14, 10.025], [9.066, 6.73, 6.669], [6.922, 6.096, 11.838], [4.341, 6.862, 6.965], [4.889, 5.607, 6.06], [3.978, 10.198, 12.013], [9.337, 5.275, 5.987], [9.736, 3.666, 9.208], [0.595, 2.518, 16.578], [0.046, 7.358, 6.999], [2.377, 5.19, 10.46], [9.341, 4.791, 10.291], [7.828, 9.237, 7.589], [9.956, 9.493, 22.826], [1.941, 5.94, 20.398], [1.965, 2.611, 20.149], [0.569, 0.743, 22.547], [7.288, 7.742, 23.918], [6.136, 2.493, 24.357], [4.697, 2.491, 22.837], [3.328, 9.484, 24.299], [1.892, 9.46, 20.49], [0.884, 5.993, 24.363], [1.95, 4.41, 18.29], [6.137, 5.996, 24.357], [4.419, 2.494, 20.726], [1.403, 0.642, 18.718], [7.288, 4.244, 23.923], [3.327, 5.988, 24.311], [6.76, 7.915, 19.222], [0.57, 4.241, 22.55], [9.953, 2.493, 22.829], [3.025, 7.763, 20.219], [3.291, 0.741, 22.352], [5.817, 4.241, 22.541], [3.328, 2.483, 24.316], [7.171, 0.087, 18.938], [9.955, 5.993, 22.826], [9.756, 2.514, 20.725], [0.884, 2.49, 24.366], [7.143, 2.486, 20.344], [6.761, 2.117, 17.241], [4.418, 0.836, 18.738], [9.256, 1.61, 18.492], [5.693, 2.494, 18.912], [0.471, 6.011, 18.989], [10.112, 10.113, 14.039], [10.896, 9.336, 18.871], [5.818, 7.739, 22.531], [4.699, 5.989, 22.836], [3.294, 7.729, 22.351], [8.575, 2.497, 24.295], [8.382, 7.578, 20.265], [7.034, 7.792, 15.415], [4.48, 6.02, 20.685], [2.036, 7.738, 23.936], [2.035, 4.238, 23.942], [8.544, 4.243, 22.338], [5.964, 6.326, 16.965], [5.813, 6.002, 19.08], [8.544, 0.747, 22.338], [7.285, 0.744, 23.92], [9.731, 5.935, 20.708], [2.986, 0.743, 20.184], [8.575, 9.494, 24.287], [3.175, 4.241, 20.213], [8.216, 5.977, 16.401], [8.464, 0.952, 20.251], [3.292, 4.231, 22.358], [0.885, 9.491, 24.364], [4.701, 9.489, 22.829], [7.253, 2.314, 13.286], [2.037, 0.739, 23.938], [9.632, 7.518, 18.752], [0.572, 7.744, 22.542], [8.409, 4.191, 20.18], [6.137, 9.493, 24.35], [8.576, 5.997, 24.29], [4.447, 9.443, 20.629], [8.546, 7.741, 22.335], [9.48, 9.542, 20.507], [9.84, 4.277, 18.728], [5.815, 0.743, 22.535], [0.582, 2.555, 18.589], [8.188, 0.508, 17.09], [6.576, 4.18, 15.06], [9.017, 1.711, 15.634], [8.065, 0.568, 13.745], [7.22, 10.149, 15.402], [1.223, 0.161, 12.878], [4.687, 3.125, 13.645], [3.174, 5.597, 16.547], [3.769, 7.932, 14.725], [5.537, 9.107, 16.729], [3.906, 3.154, 12.552], [3.105, 0.606, 13.021], [0.804, 5.784, 16.821], [7.237, 5.862, 20.53], [10.032, 7.717, 14.616], [7.102, 4.36, 18.546], [4.61, 4.214, 18.793], [7.676, 3.84, 16.536], [2.054, 5.205, 17.108], [4.202, 7.278, 16.495], [5.449, 9.443, 18.79], [1.491, 8.774, 13.8], [10.61, 8.828, 14.202], [4.267, 7.606, 18.591], [9.68, 9.776, 17.371], [9.918, 5.952, 15.389], [7.073, 6.696, 16.248], [1.638, 7.77, 18.604], [9.986, 2.708, 15.832], [6.533, 9.014, 15.813], [5.561, 10.13, 12.31]]}, "run_times": ["melt and quench of 2 cells with the learned potential PET-MAD, 64 runs (174 atoms): 3,039 to 5,379 s each on 4 vCPUs (AMD EPYC).", "r²SCAN relaxation, 127 runs (174 atoms): 98 to 826 s each on 16 vCPUs (AMD EPYC, Intel Xeon).", "HSE06 single point, 4 runs (174 atoms): 584 to 919 s each on 16 vCPUs (AMD EPYC, Intel Xeon)."]}